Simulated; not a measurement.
{"formula": "LaO", "space_group": "Fm-3m", "property": "relaxed structure and formation energy", "method": {"name": "r²SCAN", "program": "dft", "known_error": "On oxides and halides in our tests, it missed measured formation enthalpies by 0.07 eV per atom and volumes by 1% on average."}, "notes": ["A learned potential took the relaxation's first steps, and DFT finished it. No distortion of lower symmetry was looked for, except any that an order of spins or orbitals brings, so the crystal may be unstable against one.", "The hull is built from a list of measured and predicted phases of these elements, in the same method. Most of those were relaxed by a learned potential and then loosely by DFT, which in a few left the potential's cell as it was.", "The states at the Fermi level are averaged over about 0.1 eV.", "The formation energy is relative to double hcp La and O₂ molecules.", "Our list of phases has no other structure of this formula, so none was compared.", "The relaxed crystal is itself among the listed phases, one from the Materials Project."], "values": {"formation_energy_eV_per_atom": -3.056, "energy_above_hull_meV_per_atom": 13, "cohesive_energy_eV_per_atom": 6.44, "band_gap_eV": 0.0, "states_at_fermi_level_per_eV_per_atom": 0.52, "unenhanced_sommerfeld_coefficient_mJ_per_K2_per_mol_of_atoms": 1.23, "density_g_per_cm3": 7.54, "volume_Å3_per_atom": 17.06, "magnetic_order": "none", "dimensions_of_bonding": 3, "is_polar": false, "nearest_neighbours_Å": {"La–O": 2.57}, "neighbours": {"La": "6 O at 2.57 Å [LaO₆ octahedron]", "O": "6 La at 2.57 Å"}, "shortest_distances_of_other_pairs_Å": {"La–La": 3.64}, "lowest_mixture_of_other_formulas": [{"formula": "La2O3", "space_group": "P-3m1", "share_of_atoms": 0.833, "formation_energy_eV_per_atom": -3.683, "structure_is_from": "the Materials Project"}, {"formula": "La", "share_of_atoms": 0.167}], "energy_above_that_mixture_meV_per_atom": 13}, "measured": ["Measured: band gap 0 eV (NaCl type, metallic, no gap)."], "structure": {"cell": {"a": 5.149}, "sites": [["La", "4a", 0, 0, 0], ["O", "4b", 0.5, 0.5, 0.5]], "relaxed_in": "r²SCAN", "before_relaxation": {"source": "a calculated one from the Materials Project", "space_group": "Fm-3m", "cell": {"a": 5.142}, "sites": [["La", "4a", 0, 0, 0], ["O", "4b", 0.5, 0.5, 0.5]]}}, "notes_on_the_results": {"notes": ["No lower state came from starting with parallel spins."]}, "run_times": {"relaxation_and_ground_state": ["r²SCAN single point, 4 runs (2 atoms): from 1 s (8×8×8 k-mesh, light settings) to 3 s (7×7×7 k-mesh, spin-polarised) on 4 vCPUs (AMD EPYC), summing to 8 s.", "r²SCAN relaxation, 2 runs (2 atoms, 4 steps): 6 s (14×14×14 k-mesh) and 10 s (18×18×18 k-mesh) on 4 vCPUs (AMD EPYC).", "r²SCAN single point with band energies (2 atoms, 11×11×11 k-mesh, bands at 199 k-points): 2 s on 4 vCPUs (AMD EPYC).", "Together these used 1.7 vCPU-minutes."]}}